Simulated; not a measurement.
{"reaction": "Zn(CH2tBu)Cl → ZnCl + CH2tBu", "what": "Loss of CH2tBu from chloro(neopentyl)zinc as a radical, in the gas", "ligands": {"CH2tBu": "neopentyl"}, "about": "Each species is calculated as one uncharged molecule in vacuum, in its lowest form found, whatever its form in a real solid, liquid or vapour. Molecules are chosen to fill series, and some have never been made.", "series": ["Loss of X from ZnClX as a radical, in the gas"], "method": {"program": "The DFT code, in Gaussian basis sets, with all electrons and scalar relativity (X2C).", "structures": "Shapes, conformers and spins were searched with the learned potential OrbMol-v2. The lowest few of each spin were then relaxed in PBE0-D3(BJ), which also gave the harmonic vibrations. That used x2c-TZVPPall on C and H, and the energies' basis on other atoms.", "energies": "Single points on those structures, each with a search for lower electronic states, in x2c-TZVPPall (quadruple zeta from K on) with added diffuse functions, and with no counterpoise correction. Open shells are unrestricted, and so is a singlet where that lowers it. Each species has the spin that is lowest in ωB97M-V, which is the main method. ωB97M(2) is a double hybrid.", "CCSD(T)": "On restricted Hartree–Fock orbitals, in x2c-TZVPPall, plus MP2's change on going to x2c-QZVPPall with added diffuse functions. Hf to Hg instead have cc-pwCVTZ-PP and cc-pwCVQZ-PP, with core potentials. The valence is correlated, with any shells just under it, and the rest is frozen. It isn't extrapolated to a complete basis.", "thermal_terms": "An ideal gas at 1 bar, of rigid rotors with PBE0-D3(BJ)'s unscaled harmonic vibrations. The entropy of modes under about 100 cm⁻¹ is damped by Grimme's formula. Only one conformer counts, so entropies and free energies of floppy molecules are rough. All the methods share these terms, and the spin–orbit shift.", "charges_and_bond_orders": "Intrinsic charges and spin populations come from the DFT code's own form of intrinsic atomic orbitals, and bond orders are Wiberg–Mayer indices in similar orbitals.", "spin_orbit_coupling": "Only degenerate radicals' first-order lowering is counted, from their PBE0 orbitals, or for a free atom from the DFT code's built-in PBE atom."}, "check_against_measurements": "Bonds like this one missed the check: ωB97M-V puts the first bonds of ZnEt2, CdMe2 and HgMe2 15 to 26% over their measured values, and CCSD(T) is high too. On 36 measured main-group bond enthalpies (nearly all to H, halogens or alkyls, and none of them to Ga or In), ωB97M-V is off by a mean of 10 kJ/mol (3.1%), and passes the marks that were set beforehand.", "check_of_the_search": "Of 139 random reactions that were searched again, with 2.5 times the effort and other random starts, 0 of 263 species and 2 of 32 saddles came out over 4 kJ/mol lower. The largest fall in a barrier was 41 kJ/mol (13%). The reaction enthalpies moved by a mean of 0.1 kJ/mol (0.04%). That leaves out 1 whose repeat hadn't ended.", "products_less_reactants": {"enthalpy_at_298_K_kJ_per_mol": {"ωB97M-V": 303.4, "PBE0-D3(BJ)": 288.9, "r²SCAN-D4": 282.0, "ωB97M(2)": 310.0, "CCSD(T)": 323.2}, "agreement": "The 5 values agree on its sign. They span 41 kJ/mol, or 14% of ωB97M-V's.", "its_parts_kJ_per_mol": {"ωB97M-V electronic energy": 313.2, "spin–orbit shift": 0.0, "PBE0-D3(BJ) zero-point energy": -12.5, "heating to 298 K": 2.7}, "PBE0-D3(BJ)_entropy_at_298_K_J_per_mol_K": 178, "ωB97M-V_Gibbs_energy_at_1_bar_kJ_per_mol": {"298 K": 250, "500 K": 212, "700 K": 174}, "D3(BJ)_dispersion's_part_of_PBE0's_value_kJ_per_mol": 10.1}, "the_broken_bond_in_PBE0-D3(BJ)": {"ligand": "CH2tBu", "distances_Å": {"Zn–C": 1.926}, "bond_order": 0.65, "relaxed_force_constant_N_per_m": 227, "ligand's_intrinsic_charge_e": -0.48, "ligand's_Bader_charge_e": -0.3, "electronic_energy_to_part_the_unrelaxed_fragments_kJ_per_mol": 332, "their_relaxation_afterwards_kJ_per_mol": {"the rest": -1, "the ligand": -32}}, "ceilings_on_the_rate": {"method": "A rough ceiling, as no path was searched: the equilibrium constant, times the rate at which the two products would rejoin if every collision of hard spheres 5 Å across did so, and at most kT/h. A barrier to rejoining, a change of spin or the need to line up makes the real rate lower, perhaps by powers of ten. It's the forward rate alone, in the high-pressure limit, so a small molecule at a reactor's pressure can be far slower, and a surface far faster. The rates aren't checked against measurements, and an error of 10 kJ/mol changes one 8-fold at 300 °C. The methods share their entropies, whose error can be tenfold too, and isn't in the spread.", "200 °C": {"log10_of_the_rate_per_s": {"ωB97M-V": -14.2, "PBE0-D3(BJ)": -12.6, "r²SCAN-D4": -11.9, "ωB97M(2)": -15.0, "CCSD(T)": -16.4}, "spread_across_methods_in_powers_of_ten": 4.6, "in_ωB97M-V": {"set_by": "the products' parting", "ΔH_kJ_per_mol": 303, "log10_of_the_prefactor_of_exp(−ΔH/RT)_per_s": 19.2}}, "300 °C": {"log10_of_the_rate_per_s": {"ωB97M-V": -8.4, "PBE0-D3(BJ)": -7.0, "r²SCAN-D4": -6.4, "ωB97M(2)": -9.0, "CCSD(T)": -10.2}, "spread_across_methods_in_powers_of_ten": 3.8, "in_ωB97M-V": {"set_by": "the products' parting", "ΔH_kJ_per_mol": 303, "log10_of_the_prefactor_of_exp(−ΔH/RT)_per_s": 19.2}}, "400 °C": {"log10_of_the_rate_per_s": {"ωB97M-V": -4.2, "PBE0-D3(BJ)": -3.1, "r²SCAN-D4": -2.6, "ωB97M(2)": -4.7, "CCSD(T)": -5.8}, "spread_across_methods_in_powers_of_ten": 3.2, "in_ωB97M-V": {"set_by": "the products' parting", "ΔH_kJ_per_mol": 302, "log10_of_the_prefactor_of_exp(−ΔH/RT)_per_s": 19.2}}}, "species": [{"species": "Zn(CH2tBu)Cl", "name": "chloro(neopentyl)zinc", "formula": "C5H11ClZn", "spin": "singlet", "starts_relaxed": {"by the learned potential": 32, "by DFT, until clearly higher": 1}, "in_PBE0-D3(BJ)": {"bonds_to_the_centre": [{"ligand": "CH2tBu", "count": 1, "distances_Å": {"Zn–C": 1.926}, "bond_order": 0.65, "relaxed_force_constant_N_per_m": 227, "ligand's_intrinsic_charge_e": -0.48}, {"ligand": "Cl", "count": 1, "distances_Å": {"Zn–Cl": 2.095}, "bond_order": 0.41, "relaxed_force_constant_N_per_m": 238, "ligand's_intrinsic_charge_e": -0.72}], "angles_degrees": {"C–Zn–Cl": [180]}, "centre's_charge_e": {"intrinsic": 1.21, "Bader": 0.91}, "dipole_moment_D": 3.01, "highest_filled_level_eV": -7.96, "orbital_gap_eV": 7.32, "zero_point_energy_kJ_per_mol": 394.1, "entropy_at_298_K_J_per_mol_K": 406, "strongest_harmonic_infrared_bands_[cm⁻¹,km/mol]": [[416, 36], [3025, 64], [3096, 62], [3116, 48], [3118, 62]], "atoms_Å": "Zn 0.000 0.000 0.000; C 1.328 -1.165 2.764; C 2.032 -1.492 1.451; C 3.527 -1.675 1.718; C 1.466 -2.789 0.882; C 1.840 -0.349 0.449; H 0.246 -1.070 2.623; H 1.695 -0.225 3.183; H 1.493 -1.950 3.505; H 4.061 -1.916 0.796; H 3.702 -2.486 2.430; H 3.963 -0.763 2.131; H 0.385 -2.714 0.718; H 1.933 -3.036 -0.075; H 1.635 -3.625 1.564; H 2.377 -0.567 -0.480; H 2.271 0.577 0.845; Cl -2.005 0.372 -0.482"}}, {"species": "ZnCl", "name": "zinc monochloride", "formula": "ClZn", "spin": "doublet", "⟨S²⟩_in_ωB97M-V": 0.753, "starts_relaxed": {"by the learned potential": 8, "by DFT, until clearly higher": 1}, "in_PBE0-D3(BJ)": {"bonds_to_the_centre": [{"ligand": "Cl", "count": 1, "distances_Å": {"Zn–Cl": 2.141}, "bond_order": 0.5, "relaxed_force_constant_N_per_m": 191, "ligand's_intrinsic_charge_e": -0.76}], "centre's_charge_e": {"intrinsic": 0.76, "Bader": 0.58}, "centre's_intrinsic_spin_population": 0.76, "dipole_moment_D": 2.68, "highest_filled_level_eV": -6.67, "orbital_gap_eV": 3.07, "zero_point_energy_kJ_per_mol": 2.2, "entropy_at_298_K_J_per_mol_K": 244, "strongest_harmonic_infrared_bands_[cm⁻¹,km/mol]": [[376, 42]], "atoms_Å": "Zn 0.000 0.000 0.000; Cl 0.016 0.738 2.009"}}, {"species": "CH2tBu", "name": "neopentyl radical", "formula": "C5H11", "smiles": "[CH2]C(C)(C)C", "spin": "doublet", "⟨S²⟩_in_ωB97M-V": 0.753}], "run_times": ["search over shapes, conformers and spins, with the learned potential OrbMol-v2, 3 runs (2 to 18 atoms): 15 to 57 s each on 4 vCPUs (AMD EPYC).", "PBE0-D3(BJ) relaxations and vibrations, in the DFT code (18 atoms): 219 s on 8 vCPUs (AMD EPYC).", "single points in four functionals, with PBE0's charges and bond orders, in the DFT code (18 atoms): 153 s on 8 vCPUs (AMD EPYC).", "PBE0-D3(BJ) relaxations and vibrations, in the DFT code, 2 runs (2 to 16 atoms): 14 to 80 s each on 4 vCPUs (AMD EPYC).", "single points in four functionals, with PBE0's charges and bond orders, in the DFT code, 2 runs (2 to 16 atoms): 10 to 75 s each on 4 vCPUs (AMD EPYC).", "CCSD(T) in a triple-zeta basis, and MP2 in a quadruple-zeta one, in the DFT code, 2 runs (16 to 18 atoms): 175 to 490 s each on 16 vCPUs (AMD EPYC).", "CCSD(T) in a triple-zeta basis, and MP2 in a quadruple-zeta one, in the DFT code (2 atoms): 9 s on 4 vCPUs (AMD EPYC).", "PBE0-D3(BJ) single points of the two unrelaxed fragments, in the DFT code (2 atoms): 7 s on 4 vCPUs (AMD EPYC)."]}